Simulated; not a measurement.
{"subject": "A step of wet etching: the Ta–O bond of TaO(OH)₂–OTaO(OH)₂, attacked in water by HF, with 2 further water molecules", "context": "The cluster is a free molecule that stands for one site of Ta₂O₅, with no lattice to hold it. A metal starts with at most four neighbours here, fewer than it has in many solids, and so may react far more easily than its film. Its levels include its uptake of water, which is taken to be fast, so they aren't like for like with a nonmetal's. It can take up only the case's own few waters, which it shares with any second metal, so it may still have too few. The etchant is met in dilute HF. Clusters and etchants are crossed systematically, so this needn't be a workable etch, and one step's rate isn't a film's etch rate.", "cluster_smiles": "[O]=[Ta]([OH])([OH])[O:2][Ta:1](=[O])([OH])[OH]", "etchant_smiles": "[FH:3]", "numbered_atoms": "1 is the centre, 2 leaves it, and 3 or an atom like it attacks. Protons on N, O, S and halogens are free to move, so the names are of the starting forms.", "total_charge": 0, "method": {"search": "A learned potential (OrbMol-v2), with a correction for the solvent that we fitted to DFT, searched at random for the complexes, intermediates and saddles, with protons passing directly or by way of the other molecules. It kept only paths on which the named etchant breaks the named bond, though a water may bind the centre too, and which leave the cluster's other bonds whole. So an attack by another of the molecules, on another bond or on a capping group may be faster. It also left out structures with a further bridge to a metal, which can be much lower. Most of that search ran on a quicker network that we taught to copy the potential, which then refined the lowest. A second search tried more of the waters on each metal, and other ways of sharing them and their protons, at the minima and saddles of the likelier paths, and a third did so again at those that then seemed to decide the barrier. DFT converged those that seemed clearly lower, and ωB97M-V chose among them. B3LYP-D4 binds each of a metal's ligands about 10 kJ/mol more weakly than ωB97M-V. That, and its liking for H₃O⁺, were then allowed for in choosing those forms, the paths and the side wells. All structures are closed shells, so no path by way of radicals, or of the solid's own electrons and holes, was searched.", "structures_and_vibrations": "B3LYP-D4 in PySCF, in a C-PCM continuum of water with SMD's radii (but at least 2 Å for metals), then converged the lowest candidates, followed each saddle downhill to both its ends by relaxations in short steps, and gave the vibrations, by differences of its forces. Its basis is def2-SVP on H to F, and def2-TZVP on heavier atoms without the main groups' f functions, with diffuse functions on N, chalcogens and halogens. Every structure, vibration and energy here is from DFT or beyond. ", "energies": "Final energies are single points by PySCF, in the def2-TZVPD basis with density fitting, in SMD's continuum of water at 25 °C, with SMD18's radii for Br and I and at least 2 Å for each metal. Elements past Kr have def2's scalar-relativistic core potentials, and there is no other relativity, no spin–orbit coupling and no counterpoise correction. The second continuum is C-PCM, with 1.2 times the van der Waals radii (1.32 Å for H, and at least 2.4 Å for metals) and no surface tensions. The values in a vacuum are on the same structures. There most ions with two or more negative charges don't bind their last electrons, which only the basis holds in. CCSD(T) is a composite estimate of its basis limit in a vacuum, with ωB97M-V's solvation energy added: Hartree–Fock in quadruple zeta, MP2's correlation extrapolated from triple and quadruple zeta (both by PySCF), and Psi4's DLPNO-CCSD(T) less its local MP2 in triple zeta, with its normal cut-offs, but for a tight one on pairs and looser ones on triples. The bases are jun-cc-pV(n+d)Z for H, B to F and Al to Cl, cc-pwCVnZ for the d block, and aug-cc-pwCVnZ less its highest diffuse shell for the heavier p block, with core potentials from Cu on. The d block's outer cores and the heavier p block's d shells are correlated, and other cores are frozen. On 14 small reactions of ours, the local approximation was 0.014 eV (0.6% of their mean size) from canonical CCSD(T) on average, and at most 0.04 eV (3%), and bound every complex a little too weakly.", "charges_and_bond_orders": "Charges, Wiberg's bond orders (both in intrinsic atomic orbitals) and frontier levels are ωB97M-V's in SMD. Atoms are numbered by their lines in that point's own structure, and angles are in degrees.", "free_energies": "A free energy adds to each method's energy the zero-point and thermal terms of a rigid rotor and harmonic oscillator, with Grimme's free-rotor entropy for soft modes, at 1 mol/L. Each state is the lowest arrangement that was found for it, with no symmetry number or entropy of conformers, so values are for one bond. Changes of conformer and of hydrogen bonds, the moves of protons away from an intermediate's centre or within the reactants' and products' complexes, and a metal's uptake of water are all taken to be fast.", "barriers_and_rates": "The barrier is the largest rise in free energy along the path, from the separate reactants, their complex, or any intermediate that is reached before that rise's top. B3LYP-D4, with estimated thermal terms, judges which minima off the path are so reached. But where such a minimum seemed deep enough to raise the barrier, and its way in lay within about 30 kJ/mol of that top, ωB97M-V at 25 °C settles it for all methods. Every method's barrier is along the path that is lowest by ωB97M-V, which needn't be its own lowest. Rates are Eyring's, with no tunnelling or recrossing. The continuum is that of pure water at 25 °C at every temperature, which is a rough stand-in for a hot or concentrated bath, and its own entropy is counted in the energy. Bringing molecules together costs a gas's entropy here, so a barrier from the separate reactants probably grows too fast with temperature, by roughly 15 kJ/mol in 100 K, and these rates give no reliable activation energy."}, "known_errors": "These calculations missed their check against measurements, in every method. On 31 measured rates of molecules in water, ωB97M-V's barriers are 13 kJ/mol (17%) off on average, which is over a hundredfold in rate. It orders 49 of 53 clearly different pairs of molecules' rates rightly, but its differences are about as far off as the measured ones are large. Against 19 etch rates of Si, Ge and their compounds, each taken as one site's barrier, it's 27 kJ/mol (30%) off, and orders only 16 of 21 clear pairs rightly, so it doesn't predict selectivities. Its 22 activation energies are 30 kJ/mol (51%) too low on average. No molecule tested an oxidation, fluoride's attack on Si, or any bond of Si or Ge but Si–O, and nothing tested HfO₂, ZrO₂, a low-k film or any III–V compound but AlN. For metals, ωB97M-V's barriers are 15 kJ/mol (29%) too low on average for eight exchanges on dissolved Al and Ga. Against nine etch rates of metals' oxides they are 44 (54%) too low, and order only 8 of 14 clear pairs rightly. In our own tests, three new searches in place of the one, with an earlier and less thorough way of following them up, moved 102 barriers by 4 kJ/mol (6%) on average, 13 of them by over 10, and by at most 26. Converging and vibrating the structures again in a triple-zeta basis on every atom moved 21 smaller cases' barriers by 1.2 kJ/mol (1.4%) on average, and by at most 4. The forces leave out the grid's response. Adding it, on a finer grid, moved 34 structures' free energies by 0.3 kJ/mol on average (0.4% of a typical barrier), and by at most 3.", "separate_reactants": {"about": "The zero of every level is the cluster alone at 1 mol/L, and the etchant together with its waters at 1 mol/L, each in the continuum. Its metal has taken up no more water there, so the other levels include any that it then binds.", "cluster": {"centre": "Ta6", "centre's_charge": 2.02, "centre's_neighbours": [{"atoms": "Ta6–O5", "group": "O(Ta), which leaves", "length_ang": 1.925, "bond_order": 0.86, "charge": -0.82, "hydrogen_bonds_accepted": 0}, {"atoms": "Ta6–O7", "group": "O", "length_ang": 1.758, "bond_order": 1.72, "charge": -0.82, "hydrogen_bonds_accepted": 0, "angle_from_the_leaving_atom": 108}, {"atoms": "Ta6–O8", "group": "OH", "length_ang": 1.923, "bond_order": 0.92, "charge": -0.82, "hydrogen_bonds_accepted": 0, "angle_from_the_leaving_atom": 110}, {"atoms": "Ta6–O9", "group": "OH", "length_ang": 1.923, "bond_order": 0.91, "charge": -0.82, "hydrogen_bonds_accepted": 0, "angle_from_the_leaving_atom": 110}], "highest_filled_eV": -11.182, "lowest_empty_eV": 0.544}, "etchant_with_its_waters": {"molecules": "HF + 2 H₂O", "highest_filled_eV": -11.916}}, "mechanism": "binding first: the metal takes a new group, beside its waters or in place of one, and the bond breaks afterwards", "lowest_path_found": [{"point": "the reactants' complex", "molecules": "Ta₂H₉O₉⁺ + F⁻", "free_energy_at_25_C_kJ_per_mol": {"ωB97M-V": -36.0, "PBE0-D3(BJ)": -27.7, "r²SCAN-D4": -42.1, "LC-ωPBE-D3(BJ)": -37.0, "ωB97M-V in C-PCM": -51.4}, "energy_without_thermal_terms_by_ωB97M-V_kJ_per_mol": -97.0, "centre": "Ta6", "centre's_charge": 2.07, "centre's_neighbours": [{"atoms": "Ta6–O5", "group": "O(Ta), which leaves", "length_ang": 1.87, "bond_order": 1.06, "charge": -0.8, "hydrogen_bonds_accepted": 0}, {"atoms": "Ta6–O7", "group": "OH", "length_ang": 1.869, "bond_order": 1.14, "charge": -0.77, "hydrogen_bonds_accepted": 0, "angle_from_the_leaving_atom": 97}, {"atoms": "Ta6–O8", "group": "OH", "length_ang": 1.929, "bond_order": 0.9, "charge": -0.82, "hydrogen_bonds_accepted": 0, "angle_from_the_leaving_atom": 117}, {"atoms": "Ta6–O9", "group": "OH₂", "length_ang": 2.265, "bond_order": 0.3, "charge": -0.72, "hydrogen_bonds_accepted": 0, "angle_from_the_leaving_atom": 80}, {"atoms": "Ta6–O11", "group": "OH", "length_ang": 1.921, "bond_order": 0.93, "charge": -0.8, "hydrogen_bonds_accepted": 0, "angle_from_the_leaving_atom": 121}]}, {"point": "saddle 1", "what": "Between the two ends of its descents, Ta6–F10 forms and H18 moves from F10 to O3.", "unstable_mode_per_cm": "136i", "that_mode_mostly_changes": ["Ta6–F10", "O3–H18", "F10–H18"], "free_energy_at_25_C_kJ_per_mol": {"ωB97M-V": -41.8, "PBE0-D3(BJ)": -25.4, "r²SCAN-D4": -47.1, "LC-ωPBE-D3(BJ)": -39.0, "ωB97M-V in C-PCM": -70.0}, "energy_without_thermal_terms_by_ωB97M-V_kJ_per_mol": -100.8, "note": "By ωB97M-V, with the thermal terms, it lies under a neighbouring minimum, and so is no barrier from that side.", "centre": "Ta6", "centre's_charge": 1.99, "centre's_neighbours": [{"atoms": "Ta6–O5", "group": "O(Ta), which leaves", "length_ang": 1.917, "bond_order": 0.9, "charge": -0.82, "hydrogen_bonds_accepted": 0}, {"atoms": "Ta6–O7", "group": "O", "length_ang": 1.774, "bond_order": 1.6, "charge": -0.82, "hydrogen_bonds_accepted": 1, "angle_from_the_leaving_atom": 105}, {"atoms": "Ta6–O8", "group": "OH", "length_ang": 1.937, "bond_order": 0.88, "charge": -0.83, "hydrogen_bonds_accepted": 0, "angle_from_the_leaving_atom": 121}, {"atoms": "Ta6–F10", "group": "FH", "length_ang": 2.791, "bond_order": 0.1, "charge": -0.62, "hydrogen_bonds_accepted": 0, "angle_from_the_leaving_atom": 73}, {"atoms": "Ta6–O11", "group": "OH", "length_ang": 1.917, "bond_order": 0.95, "charge": -0.8, "hydrogen_bonds_accepted": 0, "angle_from_the_leaving_atom": 105}], "other_changing_bonds": [{"atoms": "O3–H18", "length_ang": 1.244, "bond_order": 0.38}, {"atoms": "F10–H18", "length_ang": 1.105, "bond_order": 0.44}]}, {"point": "intermediate 1", "what": "an intermediate with the bond whole, and a new group other than water on the metal", "molecules": "Ta₂H₉O₉F", "free_energy_at_25_C_kJ_per_mol": {"ωB97M-V": -99.1, "PBE0-D3(BJ)": -77.9, "r²SCAN-D4": -99.8, "LC-ωPBE-D3(BJ)": -97.3, "ωB97M-V in C-PCM": -132.3}, "energy_without_thermal_terms_by_ωB97M-V_kJ_per_mol": -167.5, "centre": "Ta6", "centre's_charge": 2.02, "centre's_neighbours": [{"atoms": "Ta6–O5", "group": "O(Ta), which leaves", "length_ang": 1.926, "bond_order": 0.91, "charge": -0.82, "hydrogen_bonds_accepted": 0}, {"atoms": "Ta6–O7", "group": "OH", "length_ang": 1.936, "bond_order": 0.89, "charge": -0.81, "hydrogen_bonds_accepted": 0, "angle_from_the_leaving_atom": 163}, {"atoms": "Ta6–O8", "group": "OH", "length_ang": 1.919, "bond_order": 0.94, "charge": -0.79, "hydrogen_bonds_accepted": 0, "angle_from_the_leaving_atom": 99}, {"atoms": "Ta6–O9", "group": "OH₂", "length_ang": 2.271, "bond_order": 0.31, "charge": -0.71, "hydrogen_bonds_accepted": 0, "angle_from_the_leaving_atom": 83}, {"atoms": "Ta6–F10", "group": "F", "length_ang": 1.965, "bond_order": 0.63, "charge": -0.58, "hydrogen_bonds_accepted": 0, "angle_from_the_leaving_atom": 92}, {"atoms": "Ta6–O11", "group": "OH", "length_ang": 2.01, "bond_order": 0.69, "charge": -0.83, "hydrogen_bonds_accepted": 1, "angle_from_the_leaving_atom": 85}]}, {"point": "saddle 2", "what": "Between the two ends of its descents, Ta6–O5 breaks.", "unstable_mode_per_cm": "22i", "that_mode_mostly_changes": ["O5–Ta6"], "free_energy_at_25_C_kJ_per_mol": {"ωB97M-V": -32.1, "PBE0-D3(BJ)": -15.8, "r²SCAN-D4": -34.0, "LC-ωPBE-D3(BJ)": -29.9, "ωB97M-V in C-PCM": -54.5}, "energy_without_thermal_terms_by_ωB97M-V_kJ_per_mol": -95.9, "centre": "Ta6", "centre's_charge": 2.09, "centre's_neighbours": [{"atoms": "Ta6–O5", "group": "O(Ta), which leaves", "length_ang": 3.349, "bond_order": 0.04, "charge": -0.8, "hydrogen_bonds_accepted": 0}, {"atoms": "Ta6–O7", "group": "OH", "length_ang": 1.998, "bond_order": 0.72, "charge": -0.82, "hydrogen_bonds_accepted": 1, "angle_from_the_leaving_atom": 71}, {"atoms": "Ta6–O8", "group": "OH", "length_ang": 1.897, "bond_order": 1.0, "charge": -0.77, "hydrogen_bonds_accepted": 0, "angle_from_the_leaving_atom": 177}, {"atoms": "Ta6–O9", "group": "OH", "length_ang": 1.871, "bond_order": 1.11, "charge": -0.76, "hydrogen_bonds_accepted": 0, "angle_from_the_leaving_atom": 78}, {"atoms": "Ta6–F10", "group": "F", "length_ang": 1.965, "bond_order": 0.63, "charge": -0.58, "hydrogen_bonds_accepted": 0, "angle_from_the_leaving_atom": 79}, {"atoms": "Ta6–O11", "group": "OH", "length_ang": 1.949, "bond_order": 0.85, "charge": -0.84, "hydrogen_bonds_accepted": 0, "angle_from_the_leaving_atom": 72}]}, {"point": "the products' complex", "molecules": "TaH₆O₅F + TaH₃O₄", "free_energy_at_25_C_kJ_per_mol": {"ωB97M-V": -54.9, "PBE0-D3(BJ)": -40.8, "r²SCAN-D4": -58.5, "LC-ωPBE-D3(BJ)": -53.9, "ωB97M-V in C-PCM": -76.4}, "energy_without_thermal_terms_by_ωB97M-V_kJ_per_mol": -115.0, "centre": "Ta6", "centre's_charge": 2.03, "centre's_neighbours": [{"atoms": "Ta6–O5", "group": "OH(Ta), which leaves", "length_ang": 4.12, "bond_order": 0, "charge": -0.82, "hydrogen_bonds_accepted": 0}, {"atoms": "Ta6–O7", "group": "OH", "length_ang": 1.916, "bond_order": 0.95, "charge": -0.79, "hydrogen_bonds_accepted": 0}, {"atoms": "Ta6–O8", "group": "OH", "length_ang": 1.934, "bond_order": 0.91, "charge": -0.81, "hydrogen_bonds_accepted": 0}, {"atoms": "Ta6–O9", "group": "OH₂", "length_ang": 2.278, "bond_order": 0.3, "charge": -0.71, "hydrogen_bonds_accepted": 0}, {"atoms": "Ta6–F10", "group": "F", "length_ang": 1.97, "bond_order": 0.62, "charge": -0.58, "hydrogen_bonds_accepted": 0}, {"atoms": "Ta6–O11", "group": "OH", "length_ang": 1.924, "bond_order": 0.94, "charge": -0.79, "hydrogen_bonds_accepted": 0}, {"atoms": "Ta6–O12", "group": "OH", "length_ang": 2.01, "bond_order": 0.7, "charge": -0.83, "hydrogen_bonds_accepted": 1}]}], "barrier": {"at_25_C_kJ_per_mol": {"ωB97M-V": 67.0, "PBE0-D3(BJ)": 62.1, "r²SCAN-D4": 65.7, "LC-ωPBE-D3(BJ)": 67.4, "ωB97M-V in C-PCM": 77.8}, "range_over_the_methods_kJ_per_mol": 15.7, "that_range_as_percent_of_ωB97M-V's_barrier": 23, "by_ωB97M-V_it_runs": "from intermediate 1 to saddle 2", "its_parts_by_ωB97M-V_kJ_per_mol": {"energy_in_a_vacuum": 50.8, "the_continuum": 20.8, "zero_point_energy": -4.2, "thermal_enthalpy": -1.4, "minus_T_times_entropy": 1.0}, "the_same_rise_by_the_structures'_B3LYP-D4_kJ_per_mol": 63.8}, "rates": [{"celsius": 25, "barrier_by_ωB97M-V_kJ_per_mol": 67.0, "log10_of_the_rate_per_second_with_1_mol_per_L_of_etchant": {"ωB97M-V": 1.1, "PBE0-D3(BJ)": 1.9, "r²SCAN-D4": 1.3, "LC-ωPBE-D3(BJ)": 1.0, "ωB97M-V in C-PCM": -0.8}}, {"celsius": 80, "barrier_by_ωB97M-V_kJ_per_mol": 67.6, "log10_of_the_rate_per_second_with_1_mol_per_L_of_etchant": {"ωB97M-V": 2.9, "PBE0-D3(BJ)": 3.6, "r²SCAN-D4": 3.1, "LC-ωPBE-D3(BJ)": 2.8, "ωB97M-V in C-PCM": 1.3}}], "another_path": {"mechanism": "binding first: the metal takes a new group, beside its waters or in place of one, and the bond breaks afterwards", "points": ["the reactants' complex", "saddle 1", "intermediate 1", {"point": "saddle 3", "what": "Between the two ends of its descents, H19 moves from O11 to O5 and H21 moves from O12 to O11.", "unstable_mode_per_cm": "568i", "that_mode_mostly_changes": ["O5–H19", "O11–H19"], "free_energy_at_25_C_kJ_per_mol": {"ωB97M-V": -25.0, "PBE0-D3(BJ)": -16.6, "r²SCAN-D4": -36.8, "LC-ωPBE-D3(BJ)": -25.8, "ωB97M-V in C-PCM": -41.4}, "energy_without_thermal_terms_by_ωB97M-V_kJ_per_mol": -89.0, "centre": "Ta6", "centre's_charge": 2.12, "centre's_neighbours": [{"atoms": "Ta6–O5", "group": "O(Ta), which leaves", "length_ang": 1.977, "bond_order": 0.75, "charge": -0.84, "hydrogen_bonds_accepted": 1}, {"atoms": "Ta6–O7", "group": "OH", "length_ang": 1.92, "bond_order": 0.94, "charge": -0.8, "hydrogen_bonds_accepted": 0, "angle_from_the_leaving_atom": 92}, {"atoms": "Ta6–O8", "group": "OH", "length_ang": 1.91, "bond_order": 0.97, "charge": -0.81, "hydrogen_bonds_accepted": 0, "angle_from_the_leaving_atom": 89}, {"atoms": "Ta6–O9", "group": "OH", "length_ang": 1.913, "bond_order": 0.97, "charge": -0.81, "hydrogen_bonds_accepted": 0, "angle_from_the_leaving_atom": 90}, {"atoms": "Ta6–F10", "group": "F", "length_ang": 1.962, "bond_order": 0.65, "charge": -0.57, "hydrogen_bonds_accepted": 0, "angle_from_the_leaving_atom": 176}], "other_changing_bonds": [{"atoms": "O5–H19", "length_ang": 1.29, "bond_order": 0.33}, {"atoms": "O11–H19", "length_ang": 1.141, "bond_order": 0.48}, {"atoms": "O12–H21", "length_ang": 1.606, "bond_order": 0.15}]}, {"point": "intermediate 2", "what": "an intermediate with the bond whole, and a new group other than water on the metal", "molecules": "Ta₂H₉O₉F", "free_energy_at_25_C_kJ_per_mol": {"ωB97M-V": -84.8, "PBE0-D3(BJ)": -61.3, "r²SCAN-D4": -83.5, "LC-ωPBE-D3(BJ)": -82.7, "ωB97M-V in C-PCM": -115.1}, "energy_without_thermal_terms_by_ωB97M-V_kJ_per_mol": -155.3, "centre": "Ta6", "centre's_charge": 2.05, "centre's_neighbours": [{"atoms": "Ta6–O5", "group": "OH(Ta), which leaves", "length_ang": 2.113, "bond_order": 0.5, "charge": -0.8, "hydrogen_bonds_accepted": 0}, {"atoms": "Ta6–O7", "group": "OH", "length_ang": 1.901, "bond_order": 1.01, "charge": -0.79, "hydrogen_bonds_accepted": 0, "angle_from_the_leaving_atom": 84}, {"atoms": "Ta6–O8", "group": "OH", "length_ang": 1.921, "bond_order": 0.95, "charge": -0.78, "hydrogen_bonds_accepted": 0, "angle_from_the_leaving_atom": 101}, {"atoms": "Ta6–O9", "group": "OH₂", "length_ang": 2.23, "bond_order": 0.34, "charge": -0.72, "hydrogen_bonds_accepted": 0, "angle_from_the_leaving_atom": 78}, {"atoms": "Ta6–F10", "group": "F", "length_ang": 1.963, "bond_order": 0.63, "charge": -0.57, "hydrogen_bonds_accepted": 0, "angle_from_the_leaving_atom": 79}, {"atoms": "Ta6–O11", "group": "OH", "length_ang": 1.916, "bond_order": 0.96, "charge": -0.78, "hydrogen_bonds_accepted": 0, "angle_from_the_leaving_atom": 161}]}, {"point": "saddle 4", "what": "Between the two ends of its descents, Ta6–O5 breaks.", "unstable_mode_per_cm": "74i", "that_mode_mostly_changes": ["O5–Ta6"], "free_energy_at_25_C_kJ_per_mol": {"ωB97M-V": -35.5, "PBE0-D3(BJ)": -20.4, "r²SCAN-D4": -39.7, "LC-ωPBE-D3(BJ)": -34.5, "ωB97M-V in C-PCM": -56.5}, "energy_without_thermal_terms_by_ωB97M-V_kJ_per_mol": -99.1, "centre": "Ta6", "centre's_charge": 2.09, "centre's_neighbours": [{"atoms": "Ta6–O5", "group": "OH(Ta), which leaves", "length_ang": 3.273, "bond_order": 0.04, "charge": -0.83, "hydrogen_bonds_accepted": 0}, {"atoms": "Ta6–O7", "group": "OH", "length_ang": 1.999, "bond_order": 0.71, "charge": -0.81, "hydrogen_bonds_accepted": 1, "angle_from_the_leaving_atom": 69}, {"atoms": "Ta6–O8", "group": "OH", "length_ang": 1.898, "bond_order": 0.99, "charge": -0.77, "hydrogen_bonds_accepted": 0, "angle_from_the_leaving_atom": 177}, {"atoms": "Ta6–O9", "group": "OH", "length_ang": 1.872, "bond_order": 1.1, "charge": -0.76, "hydrogen_bonds_accepted": 0, "angle_from_the_leaving_atom": 75}, {"atoms": "Ta6–F10", "group": "F", "length_ang": 1.96, "bond_order": 0.64, "charge": -0.57, "hydrogen_bonds_accepted": 0, "angle_from_the_leaving_atom": 86}, {"atoms": "Ta6–O11", "group": "OH", "length_ang": 1.95, "bond_order": 0.85, "charge": -0.84, "hydrogen_bonds_accepted": 0, "angle_from_the_leaving_atom": 71}]}, "the products' complex"], "barrier_at_25_C_kJ_per_mol": {"ωB97M-V": 74.0, "PBE0-D3(BJ)": 61.3, "r²SCAN-D4": 63.0, "LC-ωPBE-D3(BJ)": 71.5, "ωB97M-V in C-PCM": 90.8}}, "net_reaction": {"about": "That bond's reaction with the neutral reagent, between separate molecules in the continuum with no explicit water, each at 1 mol/L but for water, which is pure. Against eight measured equilibria, ωB97M-V's net reactions are 28 kJ/mol (109%) too favourable for the four in which HF replaces a borate's OH, and 6 (47%) off on average for the rest. Against the NBS tables (Wagman et al., J. Phys. Chem. Ref. Data 11, Suppl. 2, 1982), ωB97M-V in SMD hydrates a lone HF 14 kJ/mol (43%) too weakly, and a water 4 kJ/mol (16%) too strongly, which by itself makes the side with HF too high.", "smiles": "F + [O]=[Ta]([OH])([OH])[O][Ta](=[O])([OH])[OH] >> [O]=[Ta]([OH])([OH])[F] + [O]=[Ta]([OH])([OH])[OH]", "free_energy_at_25_C_kJ_per_mol": {"ωB97M-V": -27.2, "PBE0-D3(BJ)": -24.6, "r²SCAN-D4": -29.8, "LC-ωPBE-D3(BJ)": -27.6, "CCSD(T)": -17.4, "ωB97M-V in C-PCM": -20.1}, "energy_without_thermal_terms_by_ωB97M-V_kJ_per_mol": -15.5}, "starts_in_the_search": 10461, "doubts": ["Some of these results are doubtful; see the notes after them."], "series": ["MO(OH)₂–OMO(OH)₂, in which what changes is the element M", "TaO(OH)₂–OTaO(OH)₂ with each etchant"], "structures_ang": {"the separate cluster": ["O -0.142 1.440 -2.378", "Ta -0.532 1.682 -0.681", "O -2.404 2.093 -0.513", "O 0.510 3.146 0.005", "O -0.118 0.062 0.274", "Ta 0.558 -1.716 0.570", "O 1.246 -2.305 -0.937", "O -0.866 -2.887 1.118", "O 1.922 -1.690 1.924", "H -3.028 2.115 -1.255", "H 1.171 3.635 -0.509", "H -1.169 -3.655 0.610", "H 2.852 -1.922 1.772"], "the reactants' complex": ["O 0.599 3.090 1.218", "Ta 0.202 1.932 -0.044", "O -0.247 3.100 -1.542", "O 1.936 1.331 -0.806", "O 0.123 0.133 0.826", "Ta 0.127 -1.716 0.547", "O -1.638 -2.037 1.071", "O -0.004 -2.318 -1.280", "O 2.223 -1.194 -0.131", "F -3.188 -0.127 1.108", "O 1.012 -2.905 1.768", "O -1.918 1.648 0.083", "H -0.601 2.759 -2.378", "H 2.648 1.960 -0.998", "H -0.836 -2.701 -1.603", "H 2.283 -0.251 -0.471", "H -2.347 -1.282 1.110", "H -2.476 0.870 0.548", "H 1.935 -2.815 2.052", "H 2.688 -1.771 -0.758", "H -2.520 2.292 -0.319"], "saddle 1": ["O -0.829 2.209 -2.051", "Ta -1.127 0.913 -0.674", "O -0.079 1.819 0.886", "O -2.128 -0.344 -1.749", "O 0.605 -0.011 -0.858", "Ta 1.767 -1.385 -0.197", "O 0.845 -2.164 1.104", "O 3.609 -0.993 0.255", "O -1.499 -0.683 0.939", "F 1.786 0.655 1.707", "O 1.916 -2.656 -1.624", "O -2.673 1.772 0.106", "H -0.560 2.309 1.569", "H -2.518 -1.182 -1.459", "H 3.915 -0.710 1.130", "H -1.763 -0.321 1.800", "H -0.732 -1.286 1.117", "H 0.909 1.230 1.358", "H 1.477 -3.521 -1.662", "H -0.083 2.185 -2.670", "H -2.838 2.164 0.975"], "intermediate 1": ["O 0.368 1.781 -1.733", "Ta 0.184 2.110 0.004", "O 1.403 3.573 0.440", "O -1.413 3.217 0.161", "O -0.706 0.478 0.634", "Ta -0.906 -1.408 0.296", "O -0.817 -3.156 -0.531", "O -1.457 -1.957 2.050", "O -0.458 -0.784 -1.841", "F -2.750 -1.152 -0.332", "O 1.079 -1.487 0.601", "O 1.857 0.938 0.844", "H 1.876 3.685 1.278", "H -2.243 2.973 -0.277", "H -1.728 -2.856 2.293", "H -0.113 0.145 -1.957", "H -0.372 -3.556 -1.291", "H 1.725 -0.066 0.760", "H 1.594 -2.271 0.363", "H 0.110 -1.372 -2.364", "H 2.768 1.166 0.601"], "saddle 2": ["O -2.023 -2.972 1.206", "Ta -1.673 -1.154 0.593", "O -3.522 -0.698 0.236", "O 0.374 -1.535 1.417", "O -0.903 -1.039 -0.988", "Ta 1.536 1.257 -1.032", "O 2.181 -0.360 -0.051", "O 2.960 2.504 -1.136", "O 0.592 1.741 0.511", "F 2.018 0.146 -2.579", "O 0.100 1.892 -2.185", "O -1.367 0.497 1.702", "H -3.835 -0.269 -0.574", "H 0.521 -1.385 2.364", "H 3.095 3.246 -0.523", "H -1.498 -3.731 0.909", "H 2.609 -1.051 -0.580", "H 1.116 -1.070 0.914", "H 0.027 1.580 -3.100", "H -0.165 1.341 1.042", "H -2.143 1.060 1.853"], "the products' complex": ["O -1.414 -3.689 -1.313", "Ta -1.471 -2.285 0.004", "O -2.780 -2.709 1.351", "O -1.844 -0.726 -0.764", "O 0.231 -2.127 0.818", "Ta 1.313 1.677 -0.337", "O 3.125 1.891 -0.920", "O 1.379 2.801 1.235", "O -0.880 1.565 0.269", "F 0.682 3.214 -1.395", "O 0.642 0.440 -1.649", "O 1.616 0.083 0.849", "H -3.544 -2.149 1.562", "H -1.544 -3.545 -2.263", "H 0.821 2.897 2.019", "H 1.911 0.256 1.756", "H 0.780 -1.277 0.826", "H 3.583 1.361 -1.591", "H -0.172 -0.098 -1.633", "H -1.084 1.681 1.210", "H -1.350 0.741 -0.033"], "saddle 3": ["O -0.239 -2.430 0.463", "Ta 0.974 -1.293 -0.173", "O 2.476 -2.505 -0.467", "O 1.920 -0.352 1.317", "O -0.233 0.390 -0.098", "Ta -1.429 0.996 1.354", "O -2.255 2.317 0.232", "O 0.110 1.261 2.454", "O -2.248 -0.731 1.407", "F -2.524 1.559 2.882", "O -0.346 1.251 -2.345", "O 0.782 -1.002 -2.165", "H 3.341 -2.223 -0.801", "H 2.578 -0.839 1.836", "H 0.909 0.735 2.165", "H -1.682 -1.484 1.097", "H 1.368 -1.491 -2.761", "H -1.972 3.243 0.168", "H -0.381 0.973 -1.239", "H -1.251 1.243 -2.703", "H 0.101 0.380 -2.622"], "intermediate 2": ["O 0.498 -2.342 -0.618", "Ta 1.620 -0.984 -0.859", "O 2.014 -0.009 0.858", "O 3.328 -1.903 -0.811", "O 0.021 0.473 -0.841", "Ta -1.735 0.737 0.304", "O -1.626 -1.147 0.532", "O -3.068 0.725 -1.079", "O -0.141 1.024 1.837", "F -1.315 2.596 -0.164", "O -2.887 1.139 1.782", "O 1.802 -0.442 -2.732", "H 2.706 -0.372 1.432", "H 4.184 -1.452 -0.867", "H -3.500 -0.077 -1.412", "H -0.329 0.753 2.750", "H -0.944 -1.759 0.152", "H 1.025 -0.253 -3.279", "H -2.689 1.357 2.704", "H 0.753 0.626 1.571", "H 0.284 1.310 -1.259"], "saddle 4": ["O -1.367 -1.878 0.022", "Ta 0.394 -2.079 -0.172", "O 0.438 -3.228 -1.747", "O 0.980 -3.467 1.075", "O 1.018 -0.463 -1.078", "Ta -0.763 2.165 -0.279", "O 0.532 1.693 1.169", "O -1.838 3.639 0.247", "O -1.813 0.706 0.243", "F 0.747 3.227 -0.940", "O -1.014 1.796 -2.178", "O 1.030 -0.827 1.531", "H 1.275 -3.563 -2.106", "H 1.709 -3.359 1.703", "H -2.772 3.571 0.504", "H 0.820 -1.120 2.432", "H 1.368 2.186 1.180", "H 0.836 0.165 1.458", "H -1.647 1.105 -2.426", "H -1.751 -0.294 0.188", "H 1.817 0.024 -0.827"]}, "notes_on_the_results": {"doubts": ["For saddle 2: the surface is so flat that the vibrations don't confirm it as a saddle."]}, "run_times": ["search by a learned potential (OrbMol-v2) plus a model of solvation, 6 runs (8 to 21 atoms): 65 to 1,092 s each on 16 vCPUs (AMD EPYC, Intel Xeon).", "convergence of saddles, with the descents to their ends, by B3LYP-D4 in C-PCM water, in PySCF, 8 runs (21 atoms): 501 to 1,110 s each on 8 vCPUs (AMD EPYC, Intel Xeon).", "relaxation of the lowest candidates by B3LYP-D4 in C-PCM water, in PySCF, 6 runs (13 to 21 atoms): 449 to 759 s each on 8 vCPUs (AMD EPYC).", "vibrations by B3LYP-D4 in C-PCM water, in PySCF, 10 runs (13 to 21 atoms): 232 to 1,248 s each on 16 vCPUs (AMD EPYC, Intel Xeon).", "def2-TZVPD single points in PySCF, in four functionals in SMD water, and in ωB97M-V also in C-PCM and a vacuum, 18 runs (2 to 21 atoms): 11 to 1,584 s each on 4 vCPUs (AMD EPYC).", "relaxation of the lowest candidates by B3LYP-D4 in C-PCM water, in PySCF, 4 runs (2 to 8 atoms): 12 to 116 s each on 4 vCPUs (AMD EPYC).", "vibrations by B3LYP-D4 in C-PCM water, in PySCF, 4 runs (2 to 8 atoms): 7 to 147 s each on 4 vCPUs (AMD EPYC, Intel Xeon).", "search by a learned potential (OrbMol-v2) plus a model of solvation, 3 runs (2 to 8 atoms): 11 to 170 s each on 4 vCPUs (AMD EPYC)."]}